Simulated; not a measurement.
{"formula": "Be2PN3", "space_group": "Cmc2_1", "property": "band gap under pressure", "method": {"name": "r²SCAN, from cells of slightly less and more volume with the shape and atoms relaxed, at 0 K", "program": "dft", "known_error": "In our tests of r²SCAN on nine mostly stiff crystals without moments, the gap's dE/d ln V was on average 1.0 eV from the measured one and its dE/dP 7 meV per GPa, though a soft crystal's error per GPa can be many times that."}, "notes": ["The remaining notes are on the crystal's structure and ground state.", "The gap in r²SCAN is typically 20 to 30% too narrow, by our tests."], "caution": "Some of these results are doubtful; see the notes after them.", "structure": {"cell": {"a": 8.428, "b": 4.873, "c": 4.564}, "sites": [["Be", "8b", 0.1714, 0.1613, 0], ["P", "4a", 0, 0.3236, 0.484], ["N", "4a", 0, 0.3509, 0.8554], ["N", "8b", 0.16, 0.1733, 0.3794]], "relaxed_in": "r²SCAN", "starting_structure": "a calculated one, made by putting other elements into a structure from the Materials Project or the Crystallography Open Database and relaxing it with the learned potential PET-OMat"}, "values": {"gap_slope_with_pressure_meV_per_GPa": -1.5, "gap_slope_with_log_volume_eV": 0.36, "least_direct_gap_slope_with_log_volume_eV": 1.03, "hydrostatic_bulk_modulus_GPa": 231}, "ground_state": {"method": "r²SCAN", "program": "dft", "energy_above_hull_meV_per_atom": 0, "band_gap_eV": 5.53, "magnetic_order": "none"}, "notes_on_the_results": {"notes": ["With 2% less and more volume (steps of 0.02 in ln V), and the shape and atoms relaxed, the pressure changes by +4.81 and −4.45 GPa, which is a bulk modulus of 231 GPa. Each 1% of volume changes a by 0.35%, b by 0.34% and c by 0.31%.", "The r²SCAN gap changes by −8 meV when squeezed and by +6 meV when stretched, so dE/d ln V is 0.36 eV and dE/dP is −1.5 meV per GPa.", "The least direct gap changes by −21 meV when squeezed and by +20 meV when stretched, so its dE/d ln V is 1.03 eV and its dE/dP is −4.5 meV per GPa.", "A slope of under 1 eV in the volume is within the method's error, so even its sign is unsure."]}, "run_times": {"this_property": ["r²SCAN relaxation in a fixed cell, 6 runs (12 atoms, 448 k-points): from 5 s (1 step) to 23 s (6 steps) on 16 vCPUs, summing to 77 s.", "r²SCAN single point with band energies, 3 runs (12 atoms, 90 k-points, bands at 61 k-points): 5 to 11 s each on 4 vCPUs, summing to 21 s.", "Together these used 22 vCPU-minutes."]}}